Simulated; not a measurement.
{"formula": "V2Co3Ga3", "space_group": "Immm", "property": "plasma frequency and Fermi velocity", "method": {"name": "r²SCAN", "program": "The DFT code and BoltzTraP2 26.3.1", "known_error": "In our tests on 28 metals, its plasma frequencies missed the measured ones by 13% in the median and were mostly too high, most of all in the magnets Fe and FeSn, at 1.7 and 2.6 times the measured."}, "notes": ["BoltzTraP2 interpolated the bands from 1309 irreducible k-points. The sums over the Fermi surface are at 300 K, without spin–orbit coupling. The plasma frequency is Drude's, unscreened. All electrons are taken to have one mean free path λ, which isn't calculated. Correlations that make electrons heavier are left out.", "These are the figures of the magnetic order that is given, and can change much with that order.", "The remaining notes are on the crystal's structure and ground state.", "r²SCAN puts the magnetic metals Cr, Fe and Co too low in energy beside many of their compounds, so one that has been made can seem unstable, most of all where that element is among its competing phases.", "r²SCAN can give a metal moments that are too large, or that the real one lacks, and can choose the wrong order."], "values": {"plasma_frequency_eV": 3.03, "rms_fermi_velocity_1e5_m_per_s": 3.37, "resistivity_times_mean_free_path_1e-16_ohm_m2": 19.5, "lowest_plasma_frequency_eV": 1.0, "highest_plasma_frequency_eV": 4.07, "resistivity_times_mean_free_path_along_best_axis_1e-16_ohm_m2": 10.9, "resistivity_times_mean_free_path_along_worst_axis_1e-16_ohm_m2": 143}, "structure": {"cell": {"a": 2.974, "b": 3.976, "c": 16.39}, "sites": [["V", "4i", 0, 0, 0.2556], ["Co", "2a", 0, 0, 0], ["Co", "4j", 0.5, 0, 0.3782], ["Ga", "2c", 0.5, 0.5, 0], ["Ga", "4j", 0.5, 0, 0.1241]], "relaxed_in": "r²SCAN", "starting_structure": "a calculated one from the Alexandria database"}, "ground_state": {"method": "r²SCAN", "program": "dft", "energy_above_hull_meV_per_atom": 103, "magnetic_order": "antiferromagnetic"}, "notes_on_the_results": {"notes": ["The plasma frequency is 4.07 eV along b, 3.15 along a and 1.00 along c, with a root mean square of 3.03. On their own k-mesh, these sums have 0.37 states per eV and atom at the Fermi level.", "The resistivity times λ is 10.9 × 10⁻¹⁶ Ω m² along b, 18.1 along a and 143 along c, with a harmonic mean of 19.5."]}, "run_times": {"this_property": ["r²SCAN single point with band energies, 10 runs (16 atoms, 600 k-points, spin-polarised): from 38 s (bands at 84 k-points) to 83 s (bands at 320 k-points) on 16 vCPUs (AMD EPYC), summing to 9.9 min.", "BoltzTraP2, band interpolation and Boltzmann transport, 4 runs (16 atoms, 22 bands): from 4 s (84 irreducible k-points) to 9 s (1,309 irreducible k-points) on 4 vCPUs (AMD EPYC), summing to 21 s.", "Together these used 2.7 vCPU-hours."]}}